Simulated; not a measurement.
{"formula": "Ti4ZnGaN2", "space_group": "P-6m2", "property": "plasma frequency and Fermi velocity", "method": {"name": "r²SCAN", "program": "The DFT code and BoltzTraP2 26.3.1", "known_error": "In our tests on 28 metals, its plasma frequencies missed the measured ones by 13% in the median and were mostly too high, most of all in the magnets Fe and FeSn, at 1.7 and 2.6 times the measured."}, "notes": ["BoltzTraP2 interpolated the bands from 1056 irreducible k-points. The sums over the Fermi surface are at 300 K, without spin–orbit coupling. The plasma frequency is Drude's, unscreened. All electrons are taken to have one mean free path λ, which isn't calculated. Correlations that make electrons heavier are left out."], "values": {"plasma_frequency_eV": 2.48, "rms_fermi_velocity_1e5_m_per_s": 2.72, "resistivity_times_mean_free_path_1e-16_ohm_m2": 23.4, "lowest_plasma_frequency_eV": 1.98, "highest_plasma_frequency_eV": 2.69, "resistivity_times_mean_free_path_along_best_axis_1e-16_ohm_m2": 21.6, "resistivity_times_mean_free_path_along_worst_axis_1e-16_ohm_m2": 28.0}, "structure": {"cell": {"a": 2.999, "c": 13.281}, "sites": [["Ti", "2g", 0, 0, 0.3372], ["Ti", "2h", "1/3", "2/3", 0.1654], ["Zn", "1a", 0, 0, 0], ["Ga", "1d", "1/3", "2/3", 0.5], ["N", "2i", "2/3", "1/3", 0.2501]], "relaxed_in": "r²SCAN", "starting_structure": "a calculated one from the Open Quantum Materials Database"}, "ground_state": {"method": "r²SCAN", "program": "dft", "energy_above_hull_meV_per_atom": 17, "magnetic_order": "none"}, "notes_on_the_results": {"notes": ["The plasma frequency is 2.69 eV in the ab plane and 1.98 along c, with a root mean square of 2.48. On their own k-mesh, these sums have 0.41 states per eV and atom at the Fermi level.", "The resistivity times λ is 21.6 × 10⁻¹⁶ Ω m² in the ab plane and 28.0 along c, with a harmonic mean of 23.4."]}, "run_times": {"this_property": ["r²SCAN single point with band energies, 2 runs (8 atoms, 507 k-points): 17 s (bands at 90 k-points) and 20 s (bands at 156 k-points) on 4 vCPUs (AMD EPYC).", "r²SCAN single point with band energies, 5 runs (8 atoms, 507 k-points): from 9 s (bands at 384 k-points) to 19 s (bands at 1,056 k-points) on 16 vCPUs (AMD EPYC), summing to 66 s.", "BoltzTraP2, band interpolation and Boltzmann transport, 4 runs (8 atoms, 6 bands): from 3 s (90 irreducible k-points) to 10 s (1,056 irreducible k-points) on 4 vCPUs (AMD EPYC), summing to 20 s.", "Together these used 21 vCPU-minutes."]}}